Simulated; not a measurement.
{"property": "formation energy and charge levels of a defect in a 2D semiconductor or insulator", "host": "monolayer SnS₂ (1T)", "formula": "SnS2", "defect": "a vacancy on a site of S beside a vacancy on a site of S in the same plane of atoms", "symbol": "v_S–v_S", "series": ["Atoms on a site of S, beside a vacancy on a site of S in the same plane of atoms, in monolayer SnS₂, with what is put in changing", "Monolayers with a vacancy on the site of an anion beside a vacancy on the site of an anion in the same plane of atoms, with the host changing"], "method": "Plane-wave PAW DFT in our DFT code, on a free-standing monolayer that repeats only in its plane, with no symmetry and no vibrations. r²SCAN+rVV10 made 75 rough relaxations in a cell of 36 sites at one k-point, from different sites, remade bonds, random moves and net spins, and from the lowest neutral shapes among 120 relaxations in the learned potential PET-MAD and in another. r²SCAN+rVV10 relaxed the lowest few at each charge in the main cell of 108 sites at Γ, and HSE06, which has no dispersion here, relaxed the lowest few of those, and each charge's shape at the next. r²SCAN+rVV10 also tried HSE06's lowest. rev-vdW-DF2 relaxed only r²SCAN+rVV10's lowest, or failing that HSE06's. Each of these three functionals has its own lattice, which is held. Forces were brought under 0.025 eV/Å. The charges from −2 to +2 were tried. The screened hybrid is a single point on HSE06's structure. It is r²SCAN with a share of exact exchange that follows the sheet's calculated screening, from 13% at short range to 100% at long range. Spin–orbit coupling is only in the values that name it, which are single points with any moment along the normal. Each listed charge's lowest state in the main cell was tested by our DFT code's search for lower electronic states. A charged cell is corrected to a lone defect by our own form of the dielectric-slab correction (after Komsa and others, Phys. Rev. X 4, 031044), with r²SCAN+rVV10's static polarisabilities and the far atoms' potentials.", "lab_check_and_known_error": "This kind missed its lab check for levels, sites and ionisation energies, and passed it for the type of doping. The levels were measured by tunnelling in Mo and W dichalcogenides on substrates, while these sheets are free, and are themselves uncertain by 0.1 to 0.35 eV. With spin–orbit shifts added, HSE06's one-electron levels missed 21 measured depths by 0.30 eV on average (14% of the gap, against a mark of 10%), mostly by being shallower, and ordered 87% of clearly different pairs rightly. Its charge transition levels missed 12 by 0.29 eV (15%), the screened hybrid's by 0.27 (14%), and both ordered only 55% rightly. HSE06 had the measured type of doping in 24 of 26 cases, and the site, shape or spin in 10 of 14, some of them measured on thicker crystals, and two hosts' ionisation energies missed by 3% on average. Before doubtful measurements were set aside those were 25 of 29, 10 of 15 and, for three hosts, 6%. No formation energy was checked against a measurement. In r²SCAN+rVV10, and mostly in Mo and W dichalcogenides, a cell about twice as large moved formation energies and levels by 0.02 eV on average (under 1% of the mean energy or gap), though a shallow carrier's can move by 0.2. In that functional VASP repeated 49 formation energies to 0.02 eV on average (0.7% of their mean size), and 99 levels to under 0.01 eV (0.3% of the gap). In 59 cases from across this kind, a search with three times the starts found an HSE06 state that was over 0.1 eV lower (4% of a typical gap) at 10 of 195 charges, by up to 0.85 eV, though at none in a Mo or W dichalcogenide.", "definitions": "A defect counts as named while its guests stay near their sites and no other atom leaves its own by most of a bond. Other defects of the same atoms, such as swaps, weren't searched in full. Charge transition levels are thermodynamic, between the lowest shapes and spins found at each charge, and include the weakly screened energy of charging a sheet in vacuum. Of the band gaps, only the screened hybrid's and G₀W₀'s have that energy too, so a level just beyond another method's edge (a negative depth) can be inside a free sheet's gap. The screened hybrid's depths can be a few tenths of an eV too large, as its gap is mostly wider than G₀W₀'s and lacks spin–orbit coupling. A substrate or a dielectric would narrow the gap, and make donors and acceptors shallower. A carrier spreads over the cell if its mean weight on the outer half of the atoms is over 60% of that on all. A charge that is only such a carrier isn't counted, and a method that doesn't hold a charge has no value for its levels. A defect that is positive at mid-gap acts as a donor, and one that is negative as an acceptor, while a neutral one may still be a deep trap. There two charges are given where a level lies within 0.1 eV, and a neutral defect's spread carrier counts as given up. The screening length is 2π times the in-plane polarisability. One-electron levels are Kohn–Sham eigenvalues above that method's valence band, aligned by the far atoms with no charge correction. They're among the ten bands on either side of the last filled one, less those that spread over the cell. Without spin or spin–orbit coupling each holds two electrons. HSE06's solid reservoirs have r²SCAN+rVV10's cells, which are scaled to its own minimum unless they hold layers, chains or molecules. In a limit that is rich in one of the host's elements, the monolayer sets the other's, and no further compound is considered. A method in which the monolayer is unstable against its elements has no such limits. Heights count from the bent sheet, and nearest atoms are in Å from the defect's middle, with z along the normal. Moments are Hirshfeld's. A small v is a vacancy.", "notes": ["In HSE06 and r²SCAN+rVV10 neutral v_S–v_S is metastable, since the same atoms are lower as another defect, which is described at the end. No barrier between them was calculated, and no other neutral value is of that form."], "host_values": {"lattice_constants_Å": {"HSE06": [3.66], "r²SCAN+rVV10": [3.655], "rev-vdW-DF2": [3.683]}, "bonds_in_HSE06_Å": {"Sn–S": [2.56]}, "band_gap_eV": {"HSE06": 2.52, "screened hybrid": 3.58, "r²SCAN+rVV10": 1.95, "rev-vdW-DF2": 1.48, "r²SCAN+rVV10 with spin–orbit coupling": 1.96, "G₀W₀ from r²SCAN, on HSE06's structure": 3.38}, "valence_band_from_the_vacuum_eV": {"HSE06": -7.44, "screened hybrid": -8.03, "r²SCAN+rVV10": -7.11, "rev-vdW-DF2": -6.95, "r²SCAN+rVV10 with spin–orbit coupling": -7.11}, "static_screening_length_in_r²SCAN+rVV10_Å": 46.2, "carriers_trapped_by_the_perfect_sheet": {"about": "In the same cells and methods, the sheet with no defect was searched for a pair of holes or of electrons that traps itself, from joined atoms and broken bonds, and in HSE06 for a single carrier, from a few distortions. A positive depth means that they are lower trapped than in the band, and a negative one that the state is metastable. No barrier to trapping was calculated, and none of this was checked against a measurement.", "states": [{"carriers": "two holes", "structure_in_HSE06": "Of the host's atoms, these have drawn together: S–S from 3.66 to 2.11 Å. Of the host's atoms, these have drawn apart: S–Sn from 2.56 to 3.73 Å and S–Sn from 2.56 to 3.74 Å. The sheet bends by 0.2 Å across the cell.", "transition": "(+2/0)", "above_the_valence_band_eV": {"HSE06": 0.08, "screened hybrid": 0.51, "r²SCAN+rVV10": -0.37}}]}, "formation_energy_eV_per_formula_unit": {"HSE06": -1.36, "r²SCAN+rVV10": -1.38, "rev-vdW-DF2": -1.11}}, "formation_energy_when_neutral_eV": {"caution": "Some of these results are doubtful; see the notes after them.", "from α-S": {"HSE06": 3.2, "r²SCAN+rVV10": 3.62, "rev-vdW-DF2": 2.65}, "Sn-rich": {"HSE06": 1.84, "r²SCAN+rVV10": 2.24, "rev-vdW-DF2": 1.54}, "S-rich": {"HSE06": 3.2, "r²SCAN+rVV10": 3.62, "rev-vdW-DF2": 2.65}, "notes_on_the_results": {"caution": ["At the charge 0 the same atoms were 0.8 eV lower as another defect, in HSE06, which isn't counted."]}}, "energy_to_part_it_into_its_two_neutral_defects_eV": {"HSE06": 0.57, "r²SCAN+rVV10": 0.58, "rev-vdW-DF2": 0.51}, "charge_with_the_Fermi_level_at_mid_gap": {"HSE06": "+2 or +1", "screened hybrid": "+2 or +1", "r²SCAN+rVV10": "+1", "rev-vdW-DF2": "+1"}, "charges_stable_within_the_gap": {"HSE06": [2, 1, 0], "screened hybrid": [2, 1, 0, -1, -2]}, "charge_transition_levels": [{"transition": "(+2/+1)", "caution": "Some of these results are doubtful; see the notes after them.", "from_the_vacuum_eV": {"HSE06": -6.17, "screened hybrid": -6.27, "r²SCAN+rVV10": -6.28, "rev-vdW-DF2": -6.45, "r²SCAN+rVV10 with spin–orbit coupling": -6.28}, "above_the_valence_band_eV": {"HSE06": 1.27, "screened hybrid": 1.75, "r²SCAN+rVV10": 0.83, "rev-vdW-DF2": 0.5, "r²SCAN+rVV10 with spin–orbit coupling": 0.83}, "below_the_conduction_band_eV": {"HSE06": 1.25, "screened hybrid": 1.83, "r²SCAN+rVV10": 1.12, "rev-vdW-DF2": 0.98, "r²SCAN+rVV10 with spin–orbit coupling": 1.12}, "notes_on_the_results": {"caution": ["In rev-vdW-DF2 a carrier spreads over the cell, unlike in HSE06."]}}, {"transition": "(+1/0)", "caution": "Some of these results are doubtful; see the notes after them.", "from_the_vacuum_eV": {"HSE06": -5.91, "screened hybrid": -5.92, "r²SCAN+rVV10": -5.89, "rev-vdW-DF2": -6.08, "r²SCAN+rVV10 with spin–orbit coupling": -5.89}, "above_the_valence_band_eV": {"HSE06": 1.54, "screened hybrid": 2.1, "r²SCAN+rVV10": 1.22, "rev-vdW-DF2": 0.86, "r²SCAN+rVV10 with spin–orbit coupling": 1.22}, "below_the_conduction_band_eV": {"HSE06": 0.99, "screened hybrid": 1.48, "r²SCAN+rVV10": 0.73, "rev-vdW-DF2": 0.62, "r²SCAN+rVV10 with spin–orbit coupling": 0.73}, "notes_on_the_results": {"caution": ["In rev-vdW-DF2 a carrier spreads over the cell, unlike in HSE06. At the charge 0 the same atoms were 0.8 eV lower as another defect, in HSE06, which isn't counted."]}}, {"transition": "(0/-1)", "caution": "Some of these results are doubtful; see the notes after them.", "from_the_vacuum_eV": {"HSE06": -4.89, "screened hybrid": -4.99, "r²SCAN+rVV10": -5.0, "rev-vdW-DF2": -5.18, "r²SCAN+rVV10 with spin–orbit coupling": -5.0}, "above_the_valence_band_eV": {"HSE06": 2.55, "screened hybrid": 3.04, "r²SCAN+rVV10": 2.11, "rev-vdW-DF2": 1.77, "r²SCAN+rVV10 with spin–orbit coupling": 2.11}, "below_the_conduction_band_eV": {"HSE06": -0.02, "screened hybrid": 0.55, "r²SCAN+rVV10": -0.16, "rev-vdW-DF2": -0.29, "r²SCAN+rVV10 with spin–orbit coupling": -0.16}, "notes_on_the_results": {"caution": ["At the charge 0 the same atoms were 0.8 eV lower as another defect, in HSE06, which isn't counted."]}}, {"transition": "(-1/-2)", "from_the_vacuum_eV": {"HSE06": -4.6, "screened hybrid": -4.61, "r²SCAN+rVV10": -4.57, "rev-vdW-DF2": -4.77, "r²SCAN+rVV10 with spin–orbit coupling": -4.57}, "above_the_valence_band_eV": {"HSE06": 2.84, "screened hybrid": 3.42, "r²SCAN+rVV10": 2.54, "rev-vdW-DF2": 2.17, "r²SCAN+rVV10 with spin–orbit coupling": 2.54}, "below_the_conduction_band_eV": {"HSE06": -0.32, "screened hybrid": 0.17, "r²SCAN+rVV10": -0.59, "rev-vdW-DF2": -0.69, "r²SCAN+rVV10 with spin–orbit coupling": -0.59}}], "agreement_of_the_methods": "HSE06, r²SCAN+rVV10 and rev-vdW-DF2 agree on the sign of the formation energy from the elements, and span 0.97 eV, or 27% of the largest. HSE06, screened hybrid, r²SCAN+rVV10 and rev-vdW-DF2 agree on its charge at mid-gap, though a level lies close to there. From the vacuum, the 4 functionals' (+2/+1) levels span 0.28 eV, or 11% of HSE06's gap. From the vacuum, the 4 functionals' (+1/0) levels span 0.19 eV, or 8% of HSE06's gap. From the vacuum, the 4 functionals' (0/-1) levels span 0.29 eV, or 11% of HSE06's gap. From the vacuum, the 4 functionals' (-1/-2) levels span 0.20 eV, or 8% of HSE06's gap.", "states": [{"charge": 2, "method": "HSE06", "net_spin_μB": 0, "structure": "A site of S is empty, and around it Sn–Sn is 3.96, 4.06 and 4.15 Å, against 3.66 Å in the perfect sheet. A site of S is empty, and around it Sn–Sn is 3.96, 4.06 and 4.15 Å, against 3.66 Å in the perfect sheet. The two sites are 3.65 Å apart, in one plane of atoms. Of the host's atoms, these have drawn apart: S–Sn from 2.56 to 3.15 Å. The sheet bends by 0.4 Å across the cell.", "one_electron_levels_in_the_gap_eV": {"HSE06": ["0.17: filled, 70% on S, 30% on Sn"], "r²SCAN+rVV10 with spin–orbit coupling": ["0.18 (×2): filled"]}, "charge_correction_eV": 2.39, "nearest_atoms": ["Sn -0.89 -0.51 0.77", "Sn -2.97 2.73 -0.17", "Sn 0.88 -3.93 -0.17", "Sn 1.16 2.72 -0.56", "Sn 2.94 -0.36 -0.56", "S -2.56 0.46 -0.99", "S -0.88 -2.44 -0.99", "S 4.45 -1.46 1.17", "S 0.95 4.58 1.17", "S -2.68 4.66 1.36", "S 2.70 -4.65 1.36", "S -0.98 3.61 -1.56", "S 2.64 -2.65 -1.56", "S -0.82 -4.80 1.56", "S -4.56 1.68 1.56", "S 2.76 1.59 1.08", "S 0.90 0.52 -1.60", "S -2.95 -1.70 1.87"]}, {"charge": 1, "method": "HSE06", "net_spin_μB": 1, "structure": "A site of S is empty, and around it Sn–Sn is 3.64, 4.00 and 4.03 Å, against 3.66 Å in the perfect sheet. A site of S is empty, and around it Sn–Sn is 3.98, 4.04 and 4.16 Å, against 3.66 Å in the perfect sheet. The two sites are 3.65 Å apart, in one plane of atoms. Of the host's atoms, these have drawn apart: S–Sn from 2.56 to 3.13 Å. The sheet bends by 0.5 Å across the cell.", "largest_moments_μB": ["Sn 0.31", "S 0.18", "S 0.15", "S 0.12", "S 0.09"], "one_electron_levels_in_the_gap_eV": {"HSE06": ["0.32: up, filled, 67% on S, 33% on Sn", "1.43: up, filled, 62% on S, 38% on Sn", "0.36: down, filled, 67% on S, 33% on Sn", "2.38: down, empty, 63% on S, 37% on Sn"], "r²SCAN+rVV10 with spin–orbit coupling": ["0.33 (×2): filled", "1.31: filled"]}, "charge_correction_eV": 0.61, "nearest_atoms": ["Sn -0.89 -0.58 0.57", "Sn 0.88 -3.73 0.18", "Sn -2.98 2.71 -0.25", "Sn 2.96 -0.41 -0.63", "Sn 1.16 2.68 -0.64", "S -2.61 0.46 -1.11", "S -1.03 -2.51 -1.11", "S 0.95 4.55 1.11", "S -2.68 4.64 1.30", "S 4.47 -1.45 1.18", "S 2.73 1.55 1.01", "S -4.57 1.68 1.49", "S -0.97 3.61 -1.63", "S 2.72 -2.68 -1.57", "S 2.89 -4.76 1.52", "S -0.98 -4.82 1.70", "S 0.93 0.50 -1.73", "S -2.96 -1.66 1.81"]}, {"charge": 0, "method": "HSE06", "net_spin_μB": 0, "structure": "A site of S is empty, and around it Sn–Sn is 3.43, 3.91 and 4.03 Å, against 3.66 Å in the perfect sheet. A site of S is empty, and around it Sn–Sn is 3.99, 4.02 and 4.17 Å, against 3.66 Å in the perfect sheet. The two sites are 3.65 Å apart, in one plane of atoms. Of the host's atoms, these have drawn apart: S–Sn from 2.56 to 3.13 Å. The sheet bends by 0.5 Å across the cell.", "one_electron_levels_in_the_gap_eV": {"HSE06": ["0.18: filled, 91% on S, 9% on Sn", "0.51: filled, 66% on S, 34% on Sn", "1.23: filled, 65% on S, 35% on Sn"], "r²SCAN+rVV10 with spin–orbit coupling": ["0.19 (×2): filled", "0.48 (×2): filled", "1.17 (×2): filled"]}, "nearest_atoms": ["Sn 0.88 -3.53 0.58", "Sn -0.90 -0.61 0.46", "Sn -2.99 2.70 -0.31", "Sn 2.97 -0.46 -0.66", "Sn 1.16 2.65 -0.68", "S -2.66 0.47 -1.21", "S -1.11 -2.54 -1.15", "S 0.95 4.53 1.07", "S -2.68 4.61 1.25", "S 4.49 -1.44 1.20", "S 2.71 1.52 0.98", "S -4.58 1.68 1.44", "S -0.97 3.59 -1.67", "S 2.79 -2.70 -1.57", "S -2.98 -1.63 1.78", "S 0.96 0.48 -1.80", "S -1.13 -4.85 1.83", "S 3.06 -4.82 1.67"], "next_states_found": [{"higher_by_eV": {"HSE06": 0.57}, "net_spin_μB": 2, "structure": "A site of S is empty, and around it Sn–Sn is 3.63 and 3.95 (×2) Å, against 3.66 Å in the perfect sheet. A site of S is empty, and around it Sn–Sn is 3.95 (×2) and 4.10 Å, against 3.66 Å in the perfect sheet. The two sites are 3.65 Å apart, in one plane of atoms. Of the host's atoms, these have drawn apart: S–Sn from 2.56 to 3.06 Å. The sheet bends by 0.4 Å across the cell."}]}, {"charge": -1, "method": "HSE06", "net_spin_μB": 1, "structure": "A site of S is empty, and around it Sn–Sn is 3.44, 3.83 and 3.92 Å, against 3.66 Å in the perfect sheet. A site of S is empty, and around it Sn–Sn is 3.60, 3.94 and 3.98 Å, against 3.66 Å in the perfect sheet. The two sites are 3.65 Å apart, in one plane of atoms. The sheet bends by 0.4 Å across the cell.", "largest_moments_μB": ["Sn 0.30", "S 0.16", "S 0.15", "S 0.12", "S 0.11"], "one_electron_levels_in_the_gap_eV": {"HSE06": ["0.19: up, filled, 92% on S, 8% on Sn", "0.64: up, filled, 69% on S, 31% on Sn", "1.20: up, filled, 66% on S, 34% on Sn", "1.54: up, filled, 62% on S, 38% on Sn", "0.16: down, filled, 92% on S, 8% on Sn", "0.20: down, filled, 92% on S, 8% on Sn", "0.69: down, filled, 68% on S, 32% on Sn", "1.24: down, filled, 65% on S, 35% on Sn", "2.44: down, empty, 64% on S, 36% on Sn"], "r²SCAN+rVV10 with spin–orbit coupling": ["0.13: filled", "0.21 (×2): filled", "0.62: filled", "0.65: filled", "1.14: filled", "1.18: filled", "1.41: filled", "1.88: empty"]}, "charge_correction_eV": 0.57, "nearest_atoms": ["Sn 0.90 -3.50 0.48", "Sn -0.83 -0.55 0.25", "Sn 0.98 2.49 -0.39", "Sn -2.95 2.75 -0.44", "Sn 2.98 -0.49 -0.65", "S -2.67 0.50 -1.35", "S -1.09 -2.57 -1.26", "S -2.72 4.62 1.23", "S 2.81 1.38 1.11", "S 0.90 4.70 1.25", "S -4.53 1.69 1.35", "S 4.53 -1.49 1.22", "S -2.95 -1.60 1.67", "S 2.85 -2.73 -1.59", "S -1.03 3.72 -1.73", "S -1.12 -4.82 1.78", "S 1.04 0.38 -1.86", "S 3.04 -4.82 1.66"], "next_states_found": [{"higher_by_eV": {"HSE06": 0.15}, "net_spin_μB": 1, "structure": "A site of S is empty, and around it Sn–Sn is 3.44, 4.01 and 4.16 Å, against 3.66 Å in the perfect sheet. A site of S is empty, and around it Sn–Sn is 3.71 (×2) and 4.23 Å, against 3.66 Å in the perfect sheet. The two sites are 3.65 Å apart, in one plane of atoms. Of the host's atoms, these have drawn apart: S–Sn from 2.56 to 3.10 Å. The sheet bends by 0.4 Å across the cell."}]}, {"charge": -2, "method": "HSE06", "net_spin_μB": 0, "structure": "A site of S is empty, and around it Sn–Sn is 3.38, 3.78 and 3.80 Å, against 3.66 Å in the perfect sheet. A site of S is empty, and around it Sn–Sn is 3.34, 3.74 and 4.05 Å, against 3.66 Å in the perfect sheet. The two sites are 3.65 Å apart, in one plane of atoms. The sheet bends by 0.3 Å across the cell.", "one_electron_levels_in_the_gap_eV": {"HSE06": ["0.13: filled, 91% on S, 9% on Sn", "0.22: filled, 92% on S, 8% on Sn", "0.27: filled, 92% on S, 8% on Sn", "0.81: filled, 70% on S, 30% on Sn", "1.16: filled, 66% on S, 34% on Sn", "1.46: filled, 63% on S, 37% on Sn"], "r²SCAN+rVV10 with spin–orbit coupling": ["0.13 (×2): filled", "0.24 (×2): filled", "0.27 (×2): filled", "0.76 (×2): filled", "1.10 (×2): filled", "1.39 (×2): filled"]}, "charge_correction_eV": 2.35, "nearest_atoms": ["Sn 0.91 -3.52 0.41", "Sn -0.73 -0.58 0.13", "Sn 0.80 2.39 -0.05", "Sn -2.89 2.79 -0.50", "Sn 2.98 -0.50 -0.60", "S -2.64 0.51 -1.38", "S 2.89 1.28 1.24", "S -2.74 4.63 1.23", "S -4.50 1.70 1.31", "S -1.09 -2.63 -1.34", "S 4.57 -1.55 1.25", "S 0.86 4.89 1.40", "S 1.05 0.31 -1.82", "S -2.95 -1.62 1.65", "S 2.90 -2.75 -1.59", "S -1.11 -4.83 1.75", "S 3.04 -4.83 1.65", "S -1.07 3.84 -1.79"]}], "lowest_neutral_shapes_of_the_search": [{"method": "r²SCAN+rVV10, roughly, in the small cell", "above_the_lowest_eV": 0.0, "net_spin_μB": 0, "structure": "A site of S is empty, and around it Sn–Sn is 3.37 and 3.87 (×2) Å, against 3.66 Å in the perfect sheet. A site of S is empty, and around it Sn–Sn is 3.93, 3.99 and 4.07 Å, against 3.66 Å in the perfect sheet. The two sites are 3.65 Å apart, in one plane of atoms. Of the host's atoms, these have drawn apart: S–Sn from 2.57 to 3.03 Å. The sheet bends by 0.3 Å across the cell."}, {"method": "r²SCAN+rVV10, roughly, in the small cell", "above_the_lowest_eV": 0.07, "net_spin_μB": 0, "structure": "One Sn lies 1.00 Å along the normal and 0.51 Å sideways from a site of Sn, with 4 S at 2.63 (×2), 2.73 and 2.91 Å and 1 Sn at 3.31 Å. From it, that site's other neighbours are 1 S at 3.72 Å. A site of S is empty, and around it Sn–Sn is 3.95 Å, against 3.66 Å in the perfect sheet. A site of S is empty, and around it Sn–Sn is 3.84, 3.87 and 4.08 Å, against 3.66 Å in the perfect sheet. The sheet bends by 0.3 Å across the cell."}, {"method": "r²SCAN+rVV10, roughly, in the small cell", "above_the_lowest_eV": 0.4, "net_spin_μB": 0, "structure": "A site of S is empty, and around it Sn–Sn is 3.73, 4.02 and 4.15 Å, against 3.66 Å in the perfect sheet. A site of S is empty, and around it Sn–Sn is 3.69 (×2) and 4.13 Å, against 3.66 Å in the perfect sheet. The two sites are 3.65 Å apart, in one plane of atoms. Of the host's atoms, these have drawn apart: S–Sn from 2.57 to 3.10 Å. The sheet bends by 0.3 Å across the cell."}], "the_same_neutral_atoms_as_another_defect": {"lower_by_eV": {"HSE06": 0.78, "r²SCAN+rVV10": 0.77}, "method": "HSE06", "net_spin_μB": 0, "structure": "A site of S is empty, and around it Sn–Sn is 3.59, 3.94 and 3.97 Å, against 3.66 Å in the perfect sheet. A site of S is empty, and around it Sn–Sn is 3.59, 3.93 and 3.96 Å, against 3.66 Å in the perfect sheet. The two sites are 3.59 Å apart. The sheet bends by 0.6 Å across the cell."}, "run_times": ["r²SCAN+rVV10 single point in our DFT code (36 atoms): 12 s on 4 vCPUs (AMD EPYC).", "r²SCAN+rVV10 rough relaxations of the search, up to eight in turn, in our DFT code, 14 runs (34 atoms): 46 to 459 s each on 4 vCPUs (AMD EPYC).", "relaxations with a learned potential, and not DFT (34 atoms): 4 s on one shared H100.", "relaxations with the learned potential PET-MAD, and not DFT (34 atoms): 66 s on 16 vCPUs (Intel Xeon).", "r²SCAN+rVV10 single point in our DFT code, 7 runs (106 to 108 atoms): 27 to 168 s each on 16 vCPUs (AMD EPYC, Intel Xeon).", "r²SCAN+rVV10 relaxation in our DFT code, 13 runs (106 atoms): 61 to 227 s each on 16 vCPUs (AMD EPYC, Intel Xeon).", "HSE06 single point in our DFT code (108 atoms): 14 s on one H100.", "HSE06 relaxation in our DFT code, 10 runs (106 atoms): 11 to 26 s each on one H200.", "HSE06 relaxation in our DFT code, 6 runs (106 atoms): 106 to 389 s each on 16 vCPUs (AMD EPYC).", "r²SCAN+rVV10 search for a lower electronic state in our DFT code, 6 runs (106 atoms): 103 to 180 s each on 16 vCPUs (AMD EPYC).", "HSE06 search for a lower electronic state in our DFT code (106 atoms): 954 s on 16 vCPUs (AMD EPYC).", "HSE06 search for a lower electronic state in our DFT code (106 atoms): 33 s on one H100.", "screened hybrid single point in our DFT code (108 atoms): 26 s on one H200.", "screened hybrid single point with a search for a lower electronic state in our DFT code, 5 runs (106 atoms): 32 to 71 s each on one H200.", "rev-vdW-DF2 single point in our DFT code (108 atoms): 23 s on 16 vCPUs (AMD EPYC).", "rev-vdW-DF2 relaxation with a search for a lower electronic state in our DFT code, 5 runs (106 atoms): 86 to 228 s each on 16 vCPUs (AMD EPYC).", "r²SCAN+rVV10 spin–orbit single point in our DFT code (108 atoms): 13 s on one H200.", "r²SCAN+rVV10 spin–orbit single point with a search for a lower electronic state in our DFT code, 5 runs (106 atoms): 11 to 21 s each on one H200.", "HSE06 search for a lower electronic state in our DFT code, 4 runs (106 atoms): 24 to 30 s each on one H200."]}